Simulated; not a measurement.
{"formula": "TlI2Br6", "space_group": "C2/c", "property": "relaxed structure and formation energy", "method": {"name": "r²SCAN+rVV10", "program": "dft", "known_error": "On crystals of molecules or chains in our tests, it missed measured formation enthalpies by 0.07 eV per atom and volumes by 3% on average. Its competing phases and elements may have used any of our builds. Put on one zero, their energies agreed within 0.13 meV per atom in nine of ten, but about one magnetic run in fifty ended in another state."}, "notes": ["The values with spin–orbit coupling rest on a further run, with no atom moved. All the others leave it out.", "The hull is built from a list of measured and predicted phases of these elements, in the same method. Most of those were relaxed by a learned potential and then loosely by DFT, which in a few left the potential's cell as it was.", "Without spin–orbit coupling, which lowers free atoms of Tl, Pb, Bi and Po, the cohesive energy is too high.", "The states at the Fermi level are averaged over about 0.1 eV.", "A label such as Br1 counts that element's sites, in the structure's order.", "The formation energy is relative to hcp Tl, solid I₂ and solid Br₂."], "caution": "Some of these results are doubtful; see the notes after them.", "structure": {"cell": {"a": 13.15, "b": 15.648, "c": 6.288, "beta": 97.57}, "sites": [["Tl", "4e", 0, 0.0796, 0.25], ["I", "8f", 0.1325, 0.3158, 0.4027], ["Br", "8f", 0.1356, 0.4286, 0.7006], ["Br", "8f", 0.1237, 0.0603, 0.615], ["Br", "8f", 0.1279, 0.1939, 0.0762]], "relaxed_in": "r²SCAN+rVV10", "before_relaxation": {"source": "a calculated one from the Alexandria database", "space_group": "C2/c", "cell": {"a": 13.431, "b": 19.52, "c": 7.078, "beta": 101.96}, "sites": [["Tl", "4e", 0, 0.0535, 0.25], ["I", "8f", 0.1241, 0.2705, 0.3721], ["Br", "8f", 0.1063, 0.3832, 0.5505], ["Br", "8f", 0.1223, 0.0477, 0.6217], ["Br", "8f", 0.1315, 0.1523, 0.1448]]}}, "values": {"formation_energy_eV_per_atom": -0.237, "energy_above_hull_meV_per_atom": 52, "cohesive_energy_eV_per_atom": 1.81, "band_gap_eV": 0.0, "states_at_fermi_level_per_eV_per_atom": 0.32, "unenhanced_sommerfeld_coefficient_mJ_per_K2_per_mol_of_atoms": 0.76, "density_g_per_cm3": 4.86, "volume_Å3_per_atom": 35.62, "magnetic_order": "none", "formation_energy_with_spin_orbit_eV_per_atom": -0.239, "band_gap_with_spin_orbit_eV": 0.0, "states_at_fermi_level_with_spin_orbit_per_eV_per_atom": 0.33, "dimensions_of_bonding": 1, "is_polar": false, "nearest_neighbours_Å": {"I–Br": 2.57, "Tl–Br": 2.65}, "neighbours": {"Tl": "6 Br (2 at 2.65, 2 at 2.78 and 2 at 2.92 Å) [TlBr₆ octahedron, uneven bonds, angles 82 to 100°]", "I": "2 Br at 2.57 and 2.80 Å (179° apart)", "Br1": "1 I at 2.57 Å", "Br2": "2 Tl at 2.65 and 2.92 Å (92° apart)", "Br3": "1 Tl at 2.78 Å and 1 I at 2.80 Å (Tl–Br–I 96°)"}, "lowest_mixture_of_other_formulas": [{"formula": "TlBr3", "space_group": "C2/m", "share_of_atoms": 0.444, "formation_energy_eV_per_atom": -0.577, "structure_is_by_analogy": true}, {"formula": "IBr", "space_group": "Cmcm", "share_of_atoms": 0.333, "formation_energy_eV_per_atom": -0.07, "structure_is_from": "the Materials Project"}, {"formula": "IBr3", "space_group": "P-1", "share_of_atoms": 0.222, "formation_energy_eV_per_atom": -0.043, "structure_is_by_analogy": true}], "energy_above_that_mixture_meV_per_atom": 52}, "notes_on_the_results": {"notes": ["DFT reaches this structure both by itself and after a learned potential has taken the relaxation's first steps. No distortion of lower symmetry was looked for, except any that an order of spins or orbitals brings, so the crystal may be unstable against one.", "The crystal's relaxation moved far from the starting structure.", "Through its 6 Br, Tl shares edges with 2 Tl. That count leaves out I.", "The strongest bonds, judged by their lengths, form chains, and the shortest contact between those is I–Br at 3.76 Å.", "No lower state came from starting with parallel or opposed spins.", "In our runs, under 1% of the halogen-rich crystals that began from a measured structure were metals without moments. So the real crystal may distort, split its valences or take moments, and have a gap, though HSE06 seldom opened one in such a metal's own structure."]}, "run_times": {"relaxation_and_ground_state": ["The learned potential PET-MAD, first guess at the structure, which DFT may not use (18 atoms): 15 s on 4 vCPUs (Intel Xeon).", "r²SCAN+rVV10 single point, 12 runs (spin-polarised): from 13 s (18 atoms, 24 k-points, light settings) to 48 s (36 atoms, 12 k-points, light settings) on 16 vCPUs (Intel Xeon), summing to 4.5 min.", "r²SCAN+rVV10 single point, 2 runs (18 atoms, 24 k-points, light settings): 17 to 18 s each on 4 vCPUs (Intel Xeon).", "r²SCAN+rVV10 relaxation, 7 runs (18 atoms): from 6 s (16 k-points, 2 steps) to 60 s (54 k-points, 13 steps) on 16 vCPUs, summing to 3.7 min.", "r²SCAN+rVV10 single point with band energies (18 atoms, 80 k-points, bands at 136 k-points): 65 s on 16 vCPUs (Intel Xeon).", "r²SCAN+rVV10 single point with density of states (18 atoms, 36 k-points, 288-point k-mesh for the density of states): 25 s on 16 vCPUs (Intel Xeon).", "r²SCAN+rVV10+SOC single point with density of states (18 atoms, 36 k-points, 288-point k-mesh for the density of states): 92 s on 16 vCPUs (Intel Xeon).", "Together these used 3.1 vCPU-hours."]}}